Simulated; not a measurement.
{"formula": "AgSbS2", "space_group": "C2/c", "property": "shifts of the vibrations at Γ with pressure", "method": {"name": "harmonic modes at Γ, from force constants by perturbation theory in r²SCAN, in cells with 2% less and more volume, with the shape and atoms relaxed", "program": "The DFT code, with our own scripts for the modes and their slopes", "known_error": "In our tests on 14 insulators without moments, half of 62 measured slopes, all under 10 cm⁻¹ per GPa, were met within 0.4, and nine in ten within 1.1."}, "notes": ["A Grüneisen parameter is −d ln ν/d ln V, and a slope is that times the frequency over the bulk modulus, both at zero pressure and 0 K.", "Under 50 cm⁻¹ neither a Grüneisen parameter nor a slope counts as a value, since a small error in the forces can change them much.", "In our tests, two codes' Grüneisen parameters differed by up to 0.15 for lines above 170 cm⁻¹, and mostly by up to 0.4 for those from 90 to 150, and none under 90 was compared. For a line near 90 cm⁻¹ that pressure softens fast, they were −5.9 and −4.4.", "Polar modes are taken at their transverse frequencies.", "The cell's angles change too, so the axes' changes needn't add up to the volume's.", "The values leave out spin–orbit coupling.", "The remaining notes are on the crystal's structure and ground state.", "r²SCAN puts Cu's and Ag's filled d levels too high, so such a compound's gap is typically 0.6 to 1.1 eV too narrow, and can close."], "caution": "The crystal's structure or ground state is in some doubt; see the notes after the results.", "values": {"highest_mode_slope_cm-1_per_GPa": -0.9, "highest_mode_gruneisen_parameter": -0.07, "least_gruneisen_parameter_of_modes_from_50_cm-1": -0.36, "modes": [{"frequency_cm-1": 29, "symmetry": "Ag", "allowed_in": "Raman", "gruneisen_parameter": null, "slope_cm-1_per_GPa": null, "kinetic_energy_and_motion": "Ag 55%, Sb 29%, S 15%"}, {"frequency_cm-1": 31, "symmetry": "Bg", "allowed_in": "Raman", "gruneisen_parameter": null, "slope_cm-1_per_GPa": null, "kinetic_energy_and_motion": "Sb 46%, Ag 36%, S 18%"}, {"frequency_cm-1": 32, "symmetry": "Bu", "allowed_in": "infrared", "gruneisen_parameter": null, "slope_cm-1_per_GPa": null, "kinetic_energy_and_motion": "Ag 82%"}, {"frequency_cm-1": 41, "symmetry": "Au", "allowed_in": "infrared", "gruneisen_parameter": null, "slope_cm-1_per_GPa": null, "kinetic_energy_and_motion": "Ag 82%"}, {"frequency_cm-1": 44, "symmetry": "Au", "allowed_in": "infrared", "gruneisen_parameter": null, "slope_cm-1_per_GPa": null, "kinetic_energy_and_motion": "Ag 85%"}, {"frequency_cm-1": 45, "symmetry": "Bu", "allowed_in": "infrared", "gruneisen_parameter": null, "slope_cm-1_per_GPa": null, "kinetic_energy_and_motion": "Ag 82%"}, {"frequency_cm-1": 49, "symmetry": "Au", "allowed_in": "infrared", "gruneisen_parameter": null, "slope_cm-1_per_GPa": null, "kinetic_energy_and_motion": "Ag 82%"}, {"frequency_cm-1": 52, "symmetry": "Bg", "allowed_in": "Raman", "gruneisen_parameter": 1.6, "slope_cm-1_per_GPa": 3.6, "kinetic_energy_and_motion": "Ag 84%"}, {"frequency_cm-1": 57, "symmetry": "Bu", "allowed_in": "infrared", "gruneisen_parameter": -0.1, "slope_cm-1_per_GPa": -0.1, "kinetic_energy_and_motion": "Ag 70%, Sb 24%"}, {"frequency_cm-1": 60, "symmetry": "Ag", "allowed_in": "Raman", "gruneisen_parameter": 1.1, "slope_cm-1_per_GPa": 2.9, "kinetic_energy_and_motion": "Sb 56%, Ag 29%"}, {"frequency_cm-1": 61, "symmetry": "Bg", "allowed_in": "Raman", "gruneisen_parameter": 2.4, "slope_cm-1_per_GPa": 6.2, "kinetic_energy_and_motion": "Sb 80%, S 19%"}, {"frequency_cm-1": 69, "symmetry": "Bu", "allowed_in": "infrared", "gruneisen_parameter": 0.7, "slope_cm-1_per_GPa": 2.0, "kinetic_energy_and_motion": "Ag 79%"}, {"frequency_cm-1": 69, "symmetry": "Ag", "allowed_in": "Raman", "gruneisen_parameter": -0.2, "slope_cm-1_per_GPa": -0.5, "kinetic_energy_and_motion": "Sb 76%"}, {"frequency_cm-1": 69, "symmetry": "Au", "allowed_in": "infrared", "gruneisen_parameter": 0.1, "slope_cm-1_per_GPa": 0.2, "kinetic_energy_and_motion": "Sb 41%, Ag 41%, S 18%"}, {"frequency_cm-1": 80, "symmetry": "Bg", "allowed_in": "Raman", "gruneisen_parameter": 0.9, "slope_cm-1_per_GPa": 3.0, "kinetic_energy_and_motion": "Ag 50%, Sb 28%, S 23%"}, {"frequency_cm-1": 96, "symmetry": "Au", "allowed_in": "infrared", "gruneisen_parameter": 0.8, "slope_cm-1_per_GPa": 3.4, "kinetic_energy_and_motion": "Sb 51%, Ag 33%, S 16%"}, {"frequency_cm-1": 97, "symmetry": "Bu", "allowed_in": "infrared", "gruneisen_parameter": -0.3, "slope_cm-1_per_GPa": -1.4, "kinetic_energy_and_motion": "Sb 68%, Ag 16%, S 16%"}, {"frequency_cm-1": 104, "symmetry": "Bg", "allowed_in": "Raman", "gruneisen_parameter": -0.2, "slope_cm-1_per_GPa": -1.1, "kinetic_energy_and_motion": "Sb 81%, S 17%"}, {"frequency_cm-1": 105, "symmetry": "Bu", "allowed_in": "infrared", "gruneisen_parameter": 0.8, "slope_cm-1_per_GPa": 3.6, "kinetic_energy_and_motion": "Ag 39%, Sb 36%, S 25%"}, {"frequency_cm-1": 112, "symmetry": "Au", "allowed_in": "infrared", "gruneisen_parameter": 0.4, "slope_cm-1_per_GPa": 2.1, "kinetic_energy_and_motion": "Sb 72%, S 20%"}, {"frequency_cm-1": 115, "symmetry": "Ag", "allowed_in": "Raman", "gruneisen_parameter": 0.8, "slope_cm-1_per_GPa": 4.1, "kinetic_energy_and_motion": "Sb 83%, S 17%"}, {"frequency_cm-1": 172, "symmetry": "Ag", "allowed_in": "Raman", "gruneisen_parameter": 1.07, "slope_cm-1_per_GPa": 8.0, "kinetic_energy_and_motion": "S 95%"}, {"frequency_cm-1": 174, "symmetry": "Bu", "allowed_in": "infrared", "gruneisen_parameter": 0.53, "slope_cm-1_per_GPa": 4.0, "kinetic_energy_and_motion": "S 71%, Ag 20%; stretches Ag–S"}, {"frequency_cm-1": 178, "symmetry": "Bg", "allowed_in": "Raman", "gruneisen_parameter": 1.39, "slope_cm-1_per_GPa": 10.7, "kinetic_energy_and_motion": "S 76%, Ag 19%; stretches Ag–S"}, {"frequency_cm-1": 186, "symmetry": "Au", "allowed_in": "infrared", "gruneisen_parameter": 0.89, "slope_cm-1_per_GPa": 7.1, "kinetic_energy_and_motion": "S 88%; stretches Ag–S"}, {"frequency_cm-1": 190, "symmetry": "Ag", "allowed_in": "Raman", "gruneisen_parameter": 0.82, "slope_cm-1_per_GPa": 6.7, "kinetic_energy_and_motion": "S 82%, Sb 16%; stretches Ag–S"}, {"frequency_cm-1": 193, "symmetry": "Au", "allowed_in": "infrared", "gruneisen_parameter": 0.89, "slope_cm-1_per_GPa": 7.4, "kinetic_energy_and_motion": "S 87%; stretches Ag–S"}, {"frequency_cm-1": 193, "symmetry": "Bg", "allowed_in": "Raman", "gruneisen_parameter": 1.04, "slope_cm-1_per_GPa": 8.7, "kinetic_energy_and_motion": "S 94%; stretches Ag–S"}, {"frequency_cm-1": 201, "symmetry": "Bu", "allowed_in": "infrared", "gruneisen_parameter": 1.06, "slope_cm-1_per_GPa": 9.2, "kinetic_energy_and_motion": "S 87%; stretches Ag–S"}, {"frequency_cm-1": 255, "symmetry": "Ag", "allowed_in": "Raman", "gruneisen_parameter": -0.01, "slope_cm-1_per_GPa": -0.1, "kinetic_energy_and_motion": "S 94%; stretches Sb–S and Ag–S"}, {"frequency_cm-1": 257, "symmetry": "Au", "allowed_in": "infrared", "gruneisen_parameter": 0.02, "slope_cm-1_per_GPa": 0.2, "kinetic_energy_and_motion": "S 90%; stretches Sb–S"}, {"frequency_cm-1": 258, "symmetry": "Bg", "allowed_in": "Raman", "gruneisen_parameter": -0.03, "slope_cm-1_per_GPa": -0.3, "kinetic_energy_and_motion": "S 86%"}, {"frequency_cm-1": 268, "symmetry": "Ag", "allowed_in": "Raman", "gruneisen_parameter": 0.09, "slope_cm-1_per_GPa": 1.0, "kinetic_energy_and_motion": "S 94%; stretches Sb–S and Ag–S"}, {"frequency_cm-1": 271, "symmetry": "Bu", "allowed_in": "infrared", "gruneisen_parameter": -0.11, "slope_cm-1_per_GPa": -1.2, "kinetic_energy_and_motion": "S 81%, Sb 19%; stretches Sb–S"}, {"frequency_cm-1": 277, "symmetry": "Ag", "allowed_in": "Raman", "gruneisen_parameter": 0.1, "slope_cm-1_per_GPa": 1.2, "kinetic_energy_and_motion": "S 86%; stretches Sb–S"}, {"frequency_cm-1": 278, "symmetry": "Au", "allowed_in": "infrared", "gruneisen_parameter": 0.08, "slope_cm-1_per_GPa": 1.0, "kinetic_energy_and_motion": "S 85%; stretches Sb–S"}, {"frequency_cm-1": 278, "symmetry": "Bu", "allowed_in": "infrared", "gruneisen_parameter": -0.07, "slope_cm-1_per_GPa": -0.9, "kinetic_energy_and_motion": "S 83%; stretches Sb–S"}, {"frequency_cm-1": 281, "symmetry": "Bg", "allowed_in": "Raman", "gruneisen_parameter": 0.06, "slope_cm-1_per_GPa": 0.8, "kinetic_energy_and_motion": "S 86%; stretches Ag–S and Sb–S"}, {"frequency_cm-1": 296, "symmetry": "Au", "allowed_in": "infrared", "gruneisen_parameter": -0.05, "slope_cm-1_per_GPa": -0.7, "kinetic_energy_and_motion": "S 78%; stretches Ag–S"}, {"frequency_cm-1": 300, "symmetry": "Bu", "allowed_in": "infrared", "gruneisen_parameter": -0.15, "slope_cm-1_per_GPa": -1.9, "kinetic_energy_and_motion": "S 75%, Ag 16%; stretches Ag–S"}, {"frequency_cm-1": 305, "symmetry": "Bg", "allowed_in": "Raman", "gruneisen_parameter": -0.13, "slope_cm-1_per_GPa": -1.7, "kinetic_energy_and_motion": "S 85%; stretches Sb–S"}, {"frequency_cm-1": 312, "symmetry": "Ag", "allowed_in": "Raman", "gruneisen_parameter": -0.2, "slope_cm-1_per_GPa": -2.8, "kinetic_energy_and_motion": "S 89%; stretches Sb–S"}, {"frequency_cm-1": 317, "symmetry": "Bg", "allowed_in": "Raman", "gruneisen_parameter": -0.36, "slope_cm-1_per_GPa": -4.9, "kinetic_energy_and_motion": "S 87%; stretches Sb–S"}, {"frequency_cm-1": 321, "symmetry": "Au", "allowed_in": "infrared", "gruneisen_parameter": -0.03, "slope_cm-1_per_GPa": -0.5, "kinetic_energy_and_motion": "S 82%; stretches Ag–S and Sb–S"}, {"frequency_cm-1": 325, "symmetry": "Bu", "allowed_in": "infrared", "gruneisen_parameter": -0.07, "slope_cm-1_per_GPa": -0.9, "kinetic_energy_and_motion": "S 84%; stretches Sb–S and Ag–S"}], "bulk_modulus_GPa": 23, "percent_change_of_axes_for_1_percent_of_volume": {"a": 0.08, "b": 0.72, "c": 0.15}}, "structure": {"cell": {"a": 12.796, "b": 4.627, "c": 13.274, "beta": 98.65}, "sites": [["Ag", "4a", 0, 0, 0], ["Ag", "4e", 0, 0.4918, 0.25], ["Sb", "8f", 0.2451, 0.0244, 0.8722], ["S", "8f", 0.1087, 0.3075, 0.4142], ["S", "8f", 0.1439, 0.1522, 0.699]], "relaxed_in": "r²SCAN", "starting_structure": "a measured one from the Crystallography Open Database"}, "ground_state": {"method": "r²SCAN", "program": "dft", "energy_above_hull_meV_per_atom": 0, "magnetic_order": "none"}, "notes_on_the_results": {"notes": ["A separate calculation of its harmonic spectrum, by frozen waves, found no imaginary mode at its own wavevectors.", "The remaining notes are on the crystal's structure and ground state.", "Learned potentials relaxed some other structures of this formula and put them higher, and DFT didn't calculate them, so one may still be lower."]}, "run_times": {"this_property": ["r²SCAN relaxation in a fixed cell, 9 runs (16 atoms, 108 k-points): from 12 s (1 step) to 79 s (7 steps) on 16 vCPUs, summing to 4.2 min.", "r²SCAN DFPT Γ-point phonons with their ground state, 3 runs (16 atoms, 40 k-points): 28 to 94 s each on 16 vCPUs, summing to 3.2 min.", "Together these used 2.0 vCPU-hours."]}}